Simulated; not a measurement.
{"material": "amorphous SiO₂/largely crystalline HfO₂ with an oxide layer of 50% C and 50% Y", "family": "dipole layers between amorphous silica and largely crystalline hafnia", "design": {"dopant": "Y", "codopant": "C", "share": 50}, "added_cations_1e14_per_cm2": {"C": 3.63, "Y": 3.63}, "method": "Learned potentials made this structure. NEP89 quenched the two films, and PET-MAD relaxed them, and then, with every mass set to 25 u, melted the middle of the stack at 5000 K, held it at 3200 K for 4.5 ps, cooled it to 1400 K in 9 ps and then to 100 K, and relaxed it. r²SCAN at 500 eV (PAW, Γ point, dipole correction) then relaxed it for up to 12 steps, towards 0.12 eV/Å. Atoms tagged 0 stayed where the potentials put them, and those tagged 2 moved as one body. The undoped stacks' and crystalline oxides' values were calculated beforehand in the DFT code, with the same PAW files. A threshold shift is the vacuum step of a blank, which is the same stack with a layer of HfO₂, less this stack's. In trials with C alone, no chain of bonds joined the silica to the hafnia in 12 of 16 cells. The shift of such a cell is that of two separate faces with the oxide between them, and not of a bonded gate stack. About half of the carbon was free CO₂.", "check_against_measurements": "This method missed its check: for six elements, differences between mean shifts were 0.32 V off, where 0.25 was allowed and predicting no change gives 0.44. That supports a large change's direction, and not its size. The other quantities are unchecked. No measured shift was compared for C. Measured with Y alone, in other stacks: −0.14 V for 0.1 nm of its oxide, and −0.22 V for 0.7 nm (Zheng et al., IEEE Transactions on Electron Devices, 2022).", "limits": "There is no silicon channel, gate metal or fixed charge, and the layer was put at the interface by hand. The potentials have no explicit long-range electrostatics. PET-MAD's energies favour large dipoles more than r²SCAN's do, so it probably exaggerates differences between layers. The slab's free faces can set its gap. The melt's height is fixed by an assumed volume for each oxide, which the added thickness mostly repeats.", "note": "This is one small glass. Its step scatters from glass to glass by 0.6 to 1.2 V, depending on the layer, so only the mean of many is a prediction. A state's shares are as the DFT code divides it among the atoms, and another division would give other shares.", "zero_of_the_shifts": "The blank only adds HfO₂ to HfO₂, which should shift nothing, yet its vacuum step lies 0.26 ± 0.05 V from that of the stack with no layer, for an unknown cause. So the zero of these shifts is unsure by about that much, and those from the blank were mostly more negative than the measured ones.", "threshold_shift_of_all_cells_V": {"mean": -0.481, "standard_error": 0.088, "cells": 124, "mean_from_the_stack_with_no_layer": -0.215}, "r2SCAN": {"vacuum_step_hafnia_less_silica_eV": 1.405, "slab_gap_eV": 2.422, "highest_filled_state_shares": {"O": 0.96, "Si": 0.0, "Hf": 0.01, "C": 0.01, "Y": 0.01}, "lowest_empty_state_shares": {"O": 0.68, "Si": 0.32, "Hf": 0.0, "C": 0.0, "Y": 0.0}, "threshold_shift_V": -3.266, "largest_force_left_eV_per_angstrom": 0.303, "dopants": {"C": {"effective_coordination_number": 2.72, "oxygen_bond_angstrom": 1.255, "share_of_its_oxygens_on_Si": 0.0, "share_of_its_oxygens_on_Hf": 0.36}, "Y": {"effective_coordination_number": 4.76, "oxygen_bond_angstrom": 2.251, "share_of_its_oxygens_on_Si": 0.17, "share_of_its_oxygens_on_Hf": 0.5}}, "Si_O_Si_bridges": 46, "oxygens_on_one_Si": 3, "O_O_bonds": 0}, "structure_from_the_learned_potentials": {"cell_angstrom": [10.5, 10.5, 30.0], "elements": "O O O O Si O Si O O O O O Si O O Si Si Si O Si Si O O O Si O Si O O Si O O O Si O O O O O Si Si O O Si O O O O O Si Si O O O O O O Si Si O Si O O O Si Si O O Si O O Si O Hf Hf O O O O O O O O O O O O Hf O O Hf Hf O O O Hf Hf O O Hf O Hf Hf O Hf Hf Hf Hf O O Hf O Hf O O O O O O O O O O Hf O O O O Hf Hf Hf Hf O O O O Hf O Hf O O Hf O O C O O Y C C O Y Y O O O O O Y C O O O O O O", "tags": "0100111100100001010001101111000100100000111011001000101111110001101011012121122222111221122212221112111211211122221211112111212221121222222121111111111111111111111111", "positions_angstrom": [[7.958, 3.794, 7.789], [6.12, 8.424, 10.137], [5.118, 6.359, 5.488], [9.864, 5.05, 6.238], [2.817, 9.833, 9.659], [0.735, 2.991, 9.885], [3.434, 3.881, 11.246], [6.038, 10.008, 12.085], [9.252, 0.925, 7.94], [0.346, 1.408, 5.807], [4.911, 3.501, 11.775], [6.62, 9.999, 7.802], [1.799, 3.466, 8.751], [5.679, 4.941, 7.577], [5.818, 0.955, 5.63], [1.269, 8.384, 11.703], [1.825, 1.175, 6.484], [5.836, 8.382, 11.789], [1.164, 7.209, 6.695], [4.845, 2.131, 6.18], [5.746, 4.946, 5.945], [6.522, 3.55, 9.83], [7.026, 2.108, 12.014], [1.703, 10.051, 6.49], [1.383, 1.889, 10.897], [4.471, 7.675, 12.306], [8.069, 6.29, 12.218], [6.992, 7.499, 12.451], [5.318, 7.782, 7.818], [0.31, 5.913, 7.269], [3.46, 8.271, 6.144], [2.443, 2.707, 11.83], [8.858, 8.914, 8.969], [5.643, 9.071, 8.752], [2.599, 9.081, 11.057], [2.117, 8.838, 8.569], [7.311, 4.863, 5.48], [4.976, 3.59, 5.428], [1.847, 2.175, 7.772], [2.095, 8.552, 6.97], [9.533, 7.472, 9.634], [0.386, 9.358, 12.618], [7.6, 0.508, 10.083], [9.296, 1.217, 6.31], [9.044, 6.32, 13.477], [3.18, 3.813, 9.592], [4.357, 10.012, 9.069], [9.771, 6.56, 8.295], [8.627, 6.665, 10.684], [6.4, 3.652, 8.261], [5.002, 7.804, 6.218], [8.697, 2.614, 5.734], [0.369, 7.885, 10.432], [8.28, 0.032, 5.761], [8.548, 10.493, 12.504], [7.427, 2.332, 18.951], [3.212, 5.357, 11.826], [8.341, 10.402, 8.829], [7.266, 0.536, 11.73], [1.842, 7.278, 12.696], [6.719, 10.214, 6.165], [3.318, 1.574, 5.907], [5.481, 2.404, 7.69], [0.172, 1.256, 11.701], [10.119, 0.261, 12.868], [8.514, 4.124, 6.292], [2.174, 0.788, 9.961], [6.064, 8.851, 5.54], [6.489, 3.546, 11.442], [7.519, 7.924, 17.002], [1.253, 4.799, 8.002], [3.319, 6.605, 12.9], [6.357, 2.407, 22.748], [8.705, 9.365, 20.455], [7.822, 2.405, 24.141], [9.0, 9.019, 15.782], [10.247, 4.128, 20.907], [1.104, 5.908, 22.751], [1.104, 9.412, 22.748], [1.107, 2.411, 22.758], [9.08, 9.421, 22.55], [3.868, 7.661, 24.507], [2.036, 9.344, 18.921], [9.973, 9.441, 18.868], [4.963, 7.717, 20.664], [6.674, 4.153, 24.57], [3.831, 9.422, 22.552], [0.923, 0.58, 19.224], [10.299, 0.851, 14.308], [3.866, 4.159, 24.518], [5.244, 7.656, 23.041], [7.827, 5.904, 24.14], [7.719, 0.678, 20.783], [1.429, 7.66, 24.56], [9.082, 2.408, 22.559], [5.238, 0.658, 23.04], [6.3, 4.112, 19.111], [7.7, 7.542, 20.609], [6.762, 3.971, 17.019], [10.488, 0.661, 23.043], [2.387, 7.628, 20.706], [6.331, 7.461, 19.024], [3.434, 9.368, 20.463], [6.68, 7.656, 24.566], [3.614, 5.941, 20.359], [6.265, 0.749, 19.35], [7.827, 9.409, 24.137], [3.605, 2.42, 20.455], [2.439, 0.616, 20.732], [4.994, 0.722, 20.916], [2.576, 5.908, 24.137], [6.354, 9.407, 22.751], [2.575, 2.409, 24.145], [9.114, 4.16, 24.514], [2.46, 4.205, 20.472], [1.423, 0.658, 24.569], [8.371, 2.648, 16.228], [10.213, 0.66, 20.892], [2.285, 6.124, 18.764], [7.693, 4.131, 20.654], [9.114, 0.657, 24.515], [10.212, 7.668, 20.841], [4.984, 4.123, 20.857], [8.868, 5.825, 20.427], [6.671, 0.658, 24.566], [7.479, 5.825, 18.853], [3.865, 0.661, 24.514], [1.426, 4.162, 24.572], [10.492, 7.661, 23.038], [8.884, 2.424, 20.448], [0.881, 7.645, 19.124], [10.49, 4.157, 23.046], [10.206, 2.461, 18.905], [9.081, 5.91, 22.554], [9.119, 7.662, 24.507], [3.834, 5.906, 22.554], [2.576, 9.412, 24.135], [3.832, 2.413, 22.559], [5.239, 4.154, 23.045], [4.955, 5.789, 18.808], [6.355, 5.904, 22.755], [1.032, 4.144, 19.007], [4.54, 8.25, 17.419], [2.213, 2.251, 18.96], [7.948, 9.067, 16.57], [4.541, 10.025, 18.736], [0.786, 7.136, 16.727], [2.86, 2.018, 16.969], [4.313, 9.504, 17.505], [5.219, 3.97, 14.941], [7.022, 9.394, 19.196], [9.392, 6.762, 15.646], [9.557, 0.809, 16.267], [4.388, 3.285, 15.399], [7.491, 10.219, 16.831], [10.249, 5.81, 18.944], [7.308, 4.823, 11.992], [3.442, 6.191, 14.438], [2.651, 6.148, 16.55], [7.953, 3.812, 16.527], [1.945, 4.077, 17.084], [3.933, 10.3, 16.625], [4.841, 2.412, 18.793], [1.045, 0.868, 17.128], [8.697, 4.833, 16.317], [6.015, 4.632, 14.45]]}, "structure_after_r2SCAN": {"cell_angstrom": [10.5, 10.5, 30.0], "elements": "O O O O Si O Si O O O O O Si O O Si Si Si O Si Si O O O Si O Si O O Si O O O Si O O O O O Si Si O O Si O O O O O Si Si O O O O O O Si Si O Si O O O Si Si O O Si O O Si O Hf Hf O O O O O O O O O O O O Hf O O Hf Hf O O O Hf Hf O O Hf O Hf Hf O Hf Hf Hf Hf O O Hf O Hf O O O O O O O O O O Hf O O O O Hf Hf Hf Hf O O O O Hf O Hf O O Hf O O C O O Y C C O Y Y O O O O O Y C O O O O O O", "tags": "0100111100100001010001101111000100100000111011001000101111110001101011012121122222111221122212221112111211211122221211112111212221121222222121111111111111111111111111", "positions_angstrom": [[7.958, 3.794, 7.789], [6.178, 8.443, 10.111], [5.118, 6.359, 5.488], [9.864, 5.05, 6.238], [2.814, 9.841, 9.662], [0.731, 2.994, 9.868], [3.433, 3.867, 11.145], [6.044, 10.006, 12.066], [9.252, 0.925, 7.94], [0.346, 1.408, 5.807], [4.889, 3.464, 11.672], [6.62, 9.999, 7.802], [1.799, 3.466, 8.751], [5.679, 4.941, 7.577], [5.818, 0.955, 5.63], [1.254, 8.35, 11.706], [1.825, 1.175, 6.484], [5.874, 8.382, 11.762], [1.164, 7.209, 6.695], [4.845, 2.131, 6.18], [5.746, 4.946, 5.945], [6.544, 3.509, 9.813], [7.008, 2.108, 12.016], [1.703, 10.051, 6.49], [1.384, 1.876, 10.865], [4.486, 7.665, 12.152], [8.072, 6.28, 12.123], [7.018, 7.495, 12.432], [5.318, 7.782, 7.818], [0.31, 5.913, 7.269], [3.46, 8.271, 6.144], [2.427, 2.733, 11.779], [8.858, 8.914, 8.969], [5.643, 9.071, 8.752], [2.549, 9.114, 11.056], [2.117, 8.838, 8.569], [7.311, 4.863, 5.48], [4.976, 3.59, 5.428], [1.847, 2.175, 7.772], [2.095, 8.552, 6.97], [9.522, 7.472, 9.623], [0.349, 9.289, 12.62], [7.601, 0.523, 10.08], [9.296, 1.217, 6.31], [9.184, 6.288, 13.239], [3.214, 3.749, 9.501], [4.357, 10.012, 9.069], [9.771, 6.56, 8.295], [8.539, 6.666, 10.573], [6.4, 3.652, 8.261], [5.002, 7.804, 6.218], [8.697, 2.614, 5.734], [0.358, 7.847, 10.426], [8.28, 0.032, 5.761], [8.559, 10.485, 12.474], [7.489, 1.766, 18.254], [3.225, 5.405, 11.514], [8.359, 10.407, 8.854], [7.27, 0.541, 11.74], [1.891, 7.226, 12.632], [6.719, 10.214, 6.165], [3.318, 1.574, 5.907], [5.481, 2.404, 7.69], [0.182, 1.14, 11.572], [10.14, 0.233, 12.828], [8.514, 4.124, 6.292], [2.222, 0.819, 9.911], [6.064, 8.851, 5.54], [6.481, 3.538, 11.425], [7.542, 7.635, 16.473], [1.253, 4.799, 8.002], [3.375, 6.541, 12.703], [6.479, 1.776, 22.125], [8.757, 8.736, 19.883], [7.944, 1.774, 23.518], [9.02, 8.9, 15.444], [10.361, 3.477, 20.241], [1.226, 5.277, 22.128], [1.226, 8.781, 22.125], [1.228, 1.78, 22.135], [9.202, 8.79, 21.928], [3.99, 7.03, 23.884], [2.128, 8.715, 18.35], [10.026, 8.806, 18.309], [5.06, 7.075, 20.085], [6.796, 3.522, 23.947], [3.953, 8.791, 21.929], [1.04, -0.077, 18.661], [10.392, 0.918, 14.196], [3.988, 3.528, 23.895], [5.366, 7.025, 22.419], [7.948, 5.274, 23.517], [7.814, 0.096, 20.076], [1.551, 7.029, 23.937], [9.204, 1.778, 21.936], [5.36, 0.027, 22.417], [6.342, 3.509, 18.511], [7.777, 6.898, 20.028], [6.658, 3.559, 16.408], [10.61, 0.03, 22.42], [2.503, 7.03, 20.128], [6.361, 6.854, 18.469], [3.564, 8.752, 19.86], [6.801, 7.025, 23.943], [3.679, 5.313, 19.81], [6.356, 0.132, 18.629], [7.948, 8.778, 23.514], [3.694, 1.78, 19.857], [2.556, -0.02, 20.137], [5.107, 0.091, 20.253], [2.698, 5.277, 23.514], [6.475, 8.776, 22.129], [2.697, 1.778, 23.522], [9.236, 3.529, 23.891], [2.566, 3.574, 19.946], [1.544, 0.027, 23.946], [8.4, 2.502, 15.529], [10.308, 0.08, 20.282], [2.26, 5.431, 18.311], [7.78, 3.503, 20.03], [9.235, 0.026, 23.892], [10.283, 7.021, 20.25], [5.089, 3.494, 20.228], [8.935, 5.205, 19.81], [6.793, 0.027, 23.943], [7.496, 5.228, 18.268], [3.986, 0.03, 23.891], [1.548, 3.531, 23.949], [10.613, 7.03, 22.415], [8.954, 1.809, 19.806], [0.952, 7.048, 18.559], [10.612, 3.526, 22.423], [10.178, 1.804, 18.159], [9.203, 5.28, 21.931], [9.24, 7.031, 23.884], [3.956, 5.275, 21.931], [2.697, 8.782, 23.512], [3.953, 1.782, 21.937], [5.36, 3.523, 22.422], [4.926, 5.19, 18.173], [6.477, 5.273, 22.132], [1.142, 3.571, 18.464], [4.461, 7.571, 16.842], [2.207, 1.676, 18.45], [7.955, 8.827, 16.179], [4.6, 9.405, 18.054], [0.969, 6.7, 16.363], [2.941, 1.424, 16.45], [4.301, 8.85, 16.863], [5.227, 3.259, 14.454], [7.019, 8.743, 18.734], [9.496, 6.568, 15.412], [9.547, 0.74, 16.152], [4.496, 2.406, 14.789], [7.436, 9.944, 16.556], [10.252, 5.198, 18.282], [7.28, 4.839, 11.912], [3.608, 5.909, 14.128], [2.888, 5.644, 16.2], [7.847, 3.592, 15.874], [2.129, 3.504, 16.545], [3.933, 9.606, 15.95], [4.856, 1.784, 18.128], [1.155, 0.257, 16.617], [8.427, 4.707, 15.663], [5.892, 4.097, 14.029]]}, "run_times": ["melt and quench of 2 cells with the learned potential PET-MAD, 64 runs (166 atoms): 2,106 to 6,745 s each on 4 vCPUs (AMD EPYC, Intel Xeon).", "r²SCAN relaxation, 125 runs (166 atoms): 161 to 999 s each on 16 vCPUs (AMD EPYC, Intel Xeon).", "HSE06 single point, 4 runs (166 atoms): 435 to 1,223 s each on 16 vCPUs (AMD EPYC, Intel Xeon)."]}